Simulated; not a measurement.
{"formula": "CaZrZn2", "space_group": "P4/mmm", "property": "plasma frequency and Fermi velocity", "method": {"name": "r²SCAN", "program": "The DFT code and BoltzTraP2 26.3.1", "known_error": "In our tests on 28 metals, its plasma frequencies missed the measured ones by 13% in the median and were mostly too high, most of all in the magnets Fe and FeSn, at 1.7 and 2.6 times the measured."}, "notes": ["BoltzTraP2 interpolated the bands from 228 irreducible k-points. The sums over the Fermi surface are at 300 K, without spin–orbit coupling. The plasma frequency is Drude's, unscreened. All electrons are taken to have one mean free path λ, which isn't calculated. Correlations that make electrons heavier are left out."], "structure": {"cell": {"a": 3.458, "c": 6.994}, "sites": [["Ca", "1a", 0, 0, 0], ["Zr", "1b", 0, 0, 0.5], ["Zn", "2h", 0.5, 0.5, 0.2879]], "relaxed_in": "r²SCAN", "starting_structure": "a calculated one from the Alexandria database"}, "values": {"plasma_frequency_eV": 3.76, "rms_fermi_velocity_1e5_m_per_s": 5.33, "resistivity_times_mean_free_path_1e-16_ohm_m2": 18.8, "lowest_plasma_frequency_eV": 2.35, "highest_plasma_frequency_eV": 4.3, "resistivity_times_mean_free_path_along_best_axis_1e-16_ohm_m2": 14.7, "resistivity_times_mean_free_path_along_worst_axis_1e-16_ohm_m2": 43.1}, "ground_state": {"method": "r²SCAN", "program": "dft", "energy_above_hull_meV_per_atom": 50, "magnetic_order": "none"}, "notes_on_the_results": {"notes": ["The plasma frequency is 4.30 eV in the ab plane and 2.35 along c, with a root mean square of 3.76. On their own k-mesh, these sums have 0.40 states per eV and atom at the Fermi level.", "The resistivity times λ is 14.7 × 10⁻¹⁶ Ω m² in the ab plane and 43.1 along c, with a harmonic mean of 18.8."]}, "run_times": {"this_property": ["r²SCAN single point with band energies, 3 runs (4 atoms, 512 k-points): from 9 s (bands at 105 k-points) to 14 s (bands at 320 k-points) on 4 vCPUs (AMD EPYC), summing to 33 s.", "BoltzTraP2, band interpolation and Boltzmann transport, 2 runs (4 atoms): 4 s (4 bands, 105 irreducible k-points) and 4 s (5 bands, 228 irreducible k-points) on 4 vCPUs (Intel Xeon).", "Together these used 2.7 vCPU-minutes."]}}